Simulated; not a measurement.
{"material": "amorphous Si₀.₇Mg₀.₃O₁.₇ on GaN", "family": "amorphous insulators on GaN and silicon carbide", "design": {"channel": "GaN", "host": "Si", "guest": "Mg", "share": 0.3, "nitrogen": 0}, "what": "one cell of amorphous Si₀.₇Mg₀.₃O₁.₇", "formula": "Mg13O75Si31", "method": "Quenched from the melt with the learned potential PET-MAD, which also gave the vibrations, and relaxed with its cell in r²SCAN (our DFT code). The gap with vibrations is from one snapshot, so its difference from the gap at rest is noisy. A gap is at Γ. It passes over one filled level for every 20 anions, and up to as many empty ones that are spread over fewer than ten atoms. The optical permittivity is from r²SCAN in VASP.", "check_against_measurements": {"summary": "Barriers for holes were compared with 18 photoemission values from three groups, mostly of simple oxides on GaN. A change of insulator within one group's values was 0.63 eV off, against 1.03 eV for predicting no change, but among the metal oxides alone it was hardly better than predicting no change. Barriers for electrons failed the same check (1.6 eV off, no better than no change), and oxynitrides, the interface's own dipole and the other properties are unchecked.", "properties": {"barrier for holes": {"bar": "missed, with an error in a change of 0.63 eV, where 0.5 was allowed and predicting no change gives 1.03", "least_change_taken_as_resolved": "0.65 eV"}}, "failed": {"barrier for electrons": "an error in a change of 1.63 eV, against a bar of 0.50 and 1.60 for predicting no change"}}, "known_limit": "Against 12 measured cases on GaN and SiC, ten of this method's conduction edges were within about 0.8 eV, as often high as low. MgO's was about 3 eV too low, and that of an oxide of Al and Ti 1.5 eV too high. So a change in the barrier for electrons between insulators was no better than predicting none.", "caveats": ["By our own rule, a cell is partly crystallised if its cations' strongest Bragg peak is over half a perfect crystal's. Glassy ones have 0.15 to 0.4 of it, and some lie between.", "The hybrid's gaps of these glasses can miss those of real films by about 2 eV either way. Silica's is 9.9 eV against a measured 8.9 (Afanas'ev and Stesmans, 2000), and MgO's barriers on GaN are 2.3 eV for holes and 0.1 for electrons, against a measured 1.2 and 2.8 (Supardan and colleagues, 2019)."], "quench_ps": 13.8, "partly_crystallised": false, "density_g_cm3": 2.394, "optical_permittivity_zz": 2.28, "gap_ev": {"r2scan": 5.038, "hse06": 6.151, "dielectric_dependent_pbe0": 8.824, "dielectric_dependent_pbe0_with_vibrations": 8.303}, "cations": {"Mg": {"anions_around": 4.538, "median_bond_angstrom": 2.01}, "Si": {"anions_around": 4.0, "median_bond_angstrom": 1.62}}, "largest_force_left_ev_angstrom": 0.019, "structure_from_learned_potential": {"lattice_angstrom": [[11.821, 0.0, 0.0], [0.0, 11.821, 0.0], [0.0, 0.0, 11.821]], "sites_fractional": [["O", 0.7639, 0.0861, 0.2379], ["O", 0.2665, 0.1618, 0.6449], ["O", 0.6388, 0.4257, 0.2918], ["O", 0.1034, 0.7417, 0.1025], ["O", 0.6821, 0.5628, 0.0954], ["O", 0.586, 0.0516, 0.3668], ["O", 0.7929, 0.0319, 0.4485], ["Si", 0.85, 0.5929, 0.4498], ["O", 0.4796, 0.5689, 0.2322], ["O", 0.0544, 0.362, 0.4242], ["O", 0.7815, 0.4602, 0.9418], ["O", 0.6437, 0.6657, 0.313], ["O", 0.414, 0.262, 0.7844], ["O", 0.445, 0.5452, 0.6629], ["Si", 0.4981, 0.5553, 0.7907], ["O", 0.4366, 0.4649, 0.8747], ["Si", 0.047, 0.5636, 0.7877], ["Si", 0.373, 0.9859, 0.9162], ["O", 0.1488, 0.5677, 0.4535], ["Si", 0.9243, 0.503, 0.2154], ["O", 0.2232, 0.9893, 0.2255], ["Si", 0.2599, 0.1003, 0.524], ["Si", 0.4692, 0.0167, 0.4279], ["Mg", 0.5757, 0.6809, 0.1466], ["Si", 0.7739, 0.0156, 0.7397], ["O", 0.7842, 0.3629, 0.7418], ["Si", 0.2421, 0.7152, 0.1093], ["O", 0.1993, 0.2773, 0.829], ["O", 0.6941, 0.0115, 0.0374], ["Mg", 0.0218, 0.2007, 0.1036], ["Mg", 0.7006, 0.391, 0.1347], ["Si", 0.7929, 0.5831, 0.0157], ["O", 0.206, 0.8282, 0.3733], ["O", 0.2968, 0.9559, 0.0228], ["Si", 0.0709, 0.3092, 0.8732], ["O", 0.0613, 0.4861, 0.2375], ["Mg", 0.7299, 0.3764, 0.5894], ["O", 0.89, 0.5859, 0.3188], ["O", 0.4789, 0.6736, 0.8534], ["O", 0.8519, 0.3871, 0.2203], ["Si", 0.8493, 0.138, 0.5137], ["O", 0.7182, 0.1142, 0.8176], ["Mg", 0.8481, 0.2194, 0.7794], ["O", 0.9912, 0.2021, 0.8454], ["O", 0.4163, 0.3008, 0.2332], ["Mg", 0.983, 0.0088, 0.9362], ["O", 0.5361, 0.7929, 0.685], ["O", 0.6099, 0.3265, 0.873], ["O", 0.8449, 0.1053, 0.6496], ["Si", 0.5945, 0.9219, 0.0072], ["Si", 0.1279, 0.461, 0.3608], ["O", 0.0387, 0.4265, 0.8039], ["Mg", 0.3399, 0.2965, 0.3869], ["Mg", 0.8906, 0.7742, 0.8399], ["O", 0.9518, 0.5887, 0.5384], ["O", 0.0886, 0.7721, 0.5477], ["O", 0.5283, 0.5388, 0.4564], ["O", 0.8632, 0.9425, 0.8108], ["Si", 0.6943, 0.7682, 0.3901], ["O", 0.2957, 0.1581, 0.1075], ["O", 0.9415, 0.6394, 0.7604], ["Si", 0.3635, 0.2748, 0.1105], ["Si", 0.2928, 0.1965, 0.7741], ["O", 0.4043, 0.9279, 0.3476], ["O", 0.0466, 0.2055, 0.2626], ["O", 0.461, 0.266, 0.0046], ["O", 0.4994, 0.0242, 0.9659], ["Si", 0.2128, 0.8279, 0.5105], ["Mg", 0.2973, 0.5778, 0.5708], ["O", 0.7832, 0.2544, 0.4887], ["O", 0.1042, 0.0662, 0.0417], ["O", 0.6922, 0.9432, 0.6569], ["O", 0.9798, 0.1546, 0.4775], ["O", 0.3963, 0.8802, 0.8342], ["Si", 0.7683, 0.1111, 0.103], ["O", 0.0664, 0.3367, 0.0078], ["Mg", 0.3506, 0.4749, 0.2051], ["O", 0.31, 0.082, 0.8454], ["Si", 0.7148, 0.0103, 0.3388], ["O", 0.7224, 0.8759, 0.3095], ["O", 0.2481, 0.4184, 0.3226], ["Si", 0.4836, 0.4525, 0.5564], ["O", 0.6119, 0.8579, 0.8847], ["O", 0.2265, 0.968, 0.5383], ["O", 0.0365, 0.8364, 0.9066], ["Si", 0.7065, 0.4231, 0.8343], ["O", 0.6324, 0.5266, 0.7832], ["Si", 0.2232, 0.0431, 0.0991], ["O", 0.3595, 0.4128, 0.518], ["O", 0.7989, 0.6975, 0.95], ["Si", 0.1149, 0.7417, 0.9619], ["O", 0.7722, 0.4864, 0.4769], ["Si", 0.0756, 0.6358, 0.5556], ["O", 0.2922, 0.3828, 0.074], ["O", 0.5598, 0.834, 0.0995], ["O", 0.1901, 0.1855, 0.4392], ["O", 0.5724, 0.3643, 0.5975], ["O", 0.2551, 0.7439, 0.9721], ["O", 0.7001, 0.2277, 0.0756], ["O", 0.3039, 0.7423, 0.5588], ["Si", 0.5731, 0.5398, 0.3269], ["Mg", 0.1516, 0.47, 0.067], ["Si", 0.4705, 0.3342, 0.8849], ["Mg", 0.773, 0.3629, 0.3639], ["O", 0.3222, 0.79, 0.1909], ["Mg", 0.6157, 0.1601, 0.9438], ["O", 0.8917, 0.1068, 0.0506], ["O", 0.2537, 0.5851, 0.1357], ["Si", 0.5851, 0.883, 0.5971], ["O", 0.798, 0.7188, 0.4621], ["O", 0.1005, 0.6092, 0.91], ["O", 0.9088, 0.5595, 0.0922], ["Si", 0.0626, 0.2249, 0.3922], ["Si", 0.5062, 0.8018, 0.8167], ["O", 0.6069, 0.8145, 0.4824], ["O", 0.382, 0.1229, 0.4534], ["Si", 0.2898, 0.8851, 0.2833], ["O", 0.1353, 0.5824, 0.6714], ["O", 0.4932, 0.9765, 0.5574]]}, "structure_after_r2scan": {"lattice_angstrom": [[12.291, -0.137, -0.081], [-0.137, 11.453, -0.083], [-0.081, -0.083, 11.762]], "sites_fractional": [["O", 0.7588, 0.0988, 0.2385], ["O", 0.2721, 0.1666, 0.6473], ["O", 0.641, 0.4202, 0.2893], ["O", 0.1072, 0.7491, 0.0998], ["O", 0.6884, 0.5658, 0.0965], ["O", 0.582, 0.0642, 0.3605], ["O", 0.7815, 0.0343, 0.4481], ["Si", 0.8501, 0.6039, 0.4482], ["O", 0.4841, 0.5625, 0.2255], ["O", 0.056, 0.3556, 0.428], ["O", 0.7782, 0.4608, 0.9411], ["O", 0.6441, 0.6624, 0.3119], ["O", 0.4078, 0.271, 0.792], ["O", 0.449, 0.5406, 0.664], ["Si", 0.5032, 0.5568, 0.7912], ["O", 0.4481, 0.4721, 0.885], ["Si", 0.0363, 0.5524, 0.7889], ["Si", 0.3741, 0.9885, 0.9213], ["O", 0.145, 0.5639, 0.458], ["Si", 0.9239, 0.5052, 0.2162], ["O", 0.2257, 0.9896, 0.2278], ["Si", 0.2647, 0.1005, 0.5265], ["Si", 0.4709, 0.0274, 0.4254], ["Mg", 0.5788, 0.6781, 0.1434], ["Si", 0.7797, 0.0147, 0.738], ["O", 0.7759, 0.3615, 0.7409], ["Si", 0.2388, 0.7168, 0.1062], ["O", 0.195, 0.2749, 0.8287], ["O", 0.6911, 0.0136, 0.0375], ["Mg", 0.0227, 0.1899, 0.1072], ["Mg", 0.705, 0.3926, 0.1335], ["Si", 0.7943, 0.5873, 0.0171], ["O", 0.2183, 0.8211, 0.3755], ["O", 0.297, 0.9527, 0.0233], ["Si", 0.0717, 0.2971, 0.8754], ["O", 0.0553, 0.4847, 0.2403], ["Mg", 0.7242, 0.3805, 0.5874], ["O", 0.8911, 0.593, 0.3181], ["O", 0.4836, 0.6794, 0.8513], ["O", 0.8512, 0.3863, 0.2219], ["Si", 0.8501, 0.1383, 0.5128], ["O", 0.7302, 0.1162, 0.8181], ["Mg", 0.8569, 0.2264, 0.7803], ["O", 0.993, 0.1844, 0.8491], ["O", 0.4098, 0.3053, 0.2392], ["Mg", 0.9848, 0.0093, 0.929], ["O", 0.5295, 0.8011, 0.6786], ["O", 0.6061, 0.3242, 0.8732], ["O", 0.8494, 0.1059, 0.6488], ["Si", 0.5902, 0.9252, 0.0064], ["Si", 0.1235, 0.4572, 0.3609], ["O", 0.0278, 0.4098, 0.8028], ["Mg", 0.3324, 0.2962, 0.3854], ["Mg", 0.8926, 0.7695, 0.8378], ["O", 0.9514, 0.6022, 0.5345], ["O", 0.0998, 0.7738, 0.5518], ["O", 0.526, 0.5339, 0.4507], ["O", 0.8653, 0.9384, 0.8065], ["Si", 0.6919, 0.7723, 0.3871], ["O", 0.2957, 0.1585, 0.1042], ["O", 0.9315, 0.6236, 0.7636], ["Si", 0.3646, 0.2777, 0.1126], ["Si", 0.2923, 0.1999, 0.7791], ["O", 0.4061, 0.9325, 0.3464], ["O", 0.0536, 0.1961, 0.2642], ["O", 0.4645, 0.2722, 0.0151], ["O", 0.4975, 0.0298, 0.9712], ["Si", 0.222, 0.8216, 0.5138], ["Mg", 0.2954, 0.5653, 0.5739], ["O", 0.7918, 0.2602, 0.4908], ["O", 0.1066, 0.0591, 0.0423], ["O", 0.6942, 0.9434, 0.6558], ["O", 0.9757, 0.145, 0.4738], ["O", 0.3973, 0.8836, 0.8337], ["Si", 0.7718, 0.1131, 0.1015], ["O", 0.0696, 0.3276, 0.0103], ["Mg", 0.346, 0.4816, 0.2107], ["O", 0.3105, 0.0848, 0.8514], ["Si", 0.7057, 0.0196, 0.3356], ["O", 0.709, 0.8814, 0.302], ["O", 0.2394, 0.4172, 0.3214], ["Si", 0.4836, 0.4491, 0.5536], ["O", 0.6081, 0.8697, 0.879], ["O", 0.2394, 0.9639, 0.544], ["O", 0.0384, 0.8329, 0.8994], ["Si", 0.7022, 0.4226, 0.8339], ["O", 0.6322, 0.5289, 0.7826], ["Si", 0.2231, 0.04, 0.0988], ["O", 0.3607, 0.4096, 0.5172], ["O", 0.8009, 0.7051, 0.9525], ["Si", 0.113, 0.7387, 0.9587], ["O", 0.7715, 0.4957, 0.4767], ["Si", 0.0752, 0.6347, 0.558], ["O", 0.2951, 0.3855, 0.0729], ["O", 0.5546, 0.8319, 0.0942], ["O", 0.1862, 0.1773, 0.4448], ["O", 0.5712, 0.3597, 0.5903], ["O", 0.2486, 0.7354, 0.9668], ["O", 0.7121, 0.2326, 0.0661], ["O", 0.3051, 0.7322, 0.5643], ["Si", 0.5733, 0.534, 0.3228], ["Mg", 0.1535, 0.4612, 0.0742], ["Si", 0.4733, 0.3366, 0.8941], ["Mg", 0.7729, 0.3649, 0.3631], ["O", 0.3227, 0.7922, 0.1864], ["Mg", 0.6275, 0.1589, 0.9375], ["O", 0.8919, 0.0986, 0.0559], ["O", 0.244, 0.5858, 0.1443], ["Si", 0.5871, 0.889, 0.5932], ["O", 0.7981, 0.7324, 0.4562], ["O", 0.091, 0.6008, 0.9111], ["O", 0.9067, 0.5622, 0.0929], ["Si", 0.0633, 0.2147, 0.3956], ["Si", 0.5047, 0.8104, 0.811], ["O", 0.6069, 0.8141, 0.48], ["O", 0.38, 0.1294, 0.4537], ["Si", 0.2936, 0.8855, 0.2841], ["O", 0.1217, 0.5755, 0.6762], ["O", 0.5038, 0.9888, 0.5532]]}, "run_times": ["r²SCAN and HSE06 on the channel's crystal in our DFT code (4 atoms): 11 s on 16 vCPUs (Intel Xeon).", "melt, quench and vibrations of the glass with PET-MAD, 6 runs (119 atoms): 2,478 to 2,575 s each on 4 vCPUs (AMD EPYC).", "r²SCAN relaxation of the glass in our DFT code, 6 runs (119 atoms): 84 to 289 s each on 16 vCPUs (AMD EPYC).", "levels of the glass in our DFT code, once with HSE06 and twice with dielectric-dependent PBE0, 6 runs (119 atoms): 257 to 471 s each on 16 vCPUs (AMD EPYC, Intel Xeon).", "melt and quench of the insulator on the channel with PET-MAD, 10 runs (304 atoms): 686 to 1,648 s each on 16 vCPUs (AMD EPYC, Intel Xeon).", "r²SCAN relaxation of the stack in our DFT code, 10 runs (394 atoms): 387 to 840 s each on 16 vCPUs (Intel Xeon)."]}